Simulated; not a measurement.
{"series": "The ions of MoCpₙBr, in the gas", "what_changes": "the number of Cp ligands, n", "about": "These values are gathered from the members' own records, and the series may have further members that aren't given here. A pair of members is compared in the methods that have both. The methods disagree on it if two put it in opposite orders, each by more than any stated margin, and it's otherwise too close to tell if one is within that margin. Signs are counted likewise. A percentage is null where the mean size is within the margin. Agreement between methods doesn't show that they're right.", "quantities": [{"quantity": "the vertical ionisation energy, in eV", "methods_and_checks": ["Single points in PySCF, in a triple-zeta basis with diffuse functions (quadruple zeta for CCSD(T)), on ωB97X-D3(BJ) structures, with a shared spin–orbit shift and, unless the value is vertical, zero-point energy. A member may never have been made. The check that follows covers only the members that are marked as within it. On 24 measured vertical ionisation energies of transition metals' compounds (d⁰ and d¹⁰ halides and oxides, metallocenes and two carbonyls), ωB97M-V is off by a mean of 0.22 eV (2.3%), which passes the limit of 5% that was set beforehand, as do its trends."], "members": [{"member": "MoBr", "note": "The spin–orbit shift, which is only rough for a transition metal's ions, is 0.11 eV for this value.", "ωB97M-V": 7.99, "PBE0-D3(BJ)": 8.12, "r²SCAN-D4": 8.26, "B2GP-PLYP-D3(BJ)": 8.01, "CCSD(T)": 8.12}, {"member": "MoCpBr", "ωB97M-V": 6.78, "PBE0-D3(BJ)": 6.63, "r²SCAN-D4": 6.61, "B2GP-PLYP-D3(BJ)": 6.74, "CCSD(T)": 6.77}, {"member": "MoCp2Br", "note": "In ωB97M-V, MoCp2Br⁺ at the neutral's structure is a mixture of spins (⟨S²⟩ is 0.32, against 0.00 for a pure singlet), and no energy is corrected for that.", "ωB97M-V": 6.41, "PBE0-D3(BJ)": 6.3, "r²SCAN-D4": 6.23, "B2GP-PLYP-D3(BJ)": 6.32}], "agreement": {"margin": 0.05, "all methods": {"on_each_member's_sign": {"agree": 3, "disagree": 0}, "on_each_pair's_order": {"agree": 3, "disagree": 0}}, "PBE0-D3(BJ) against ωB97M-V": {"on_each_member's_sign": {"agree": 3, "disagree": 0}, "on_each_pair's_order": {"agree": 3, "disagree": 0}, "mean_difference": -0.0433, "mean_absolute_difference_as_percent_of_the_mean_size": 1.8, "mean_absolute_difference_in_changes_between_members_as_percent_of_their_mean_size": 17.7}, "r²SCAN-D4 against ωB97M-V": {"on_each_member's_sign": {"agree": 3, "disagree": 0}, "on_each_pair's_order": {"agree": 3, "disagree": 0}, "mean_difference": -0.0267, "mean_absolute_difference_as_percent_of_the_mean_size": 2.9, "mean_absolute_difference_in_changes_between_members_as_percent_of_their_mean_size": 28.5}, "B2GP-PLYP-D3(BJ) against ωB97M-V": {"on_each_member's_sign": {"agree": 3, "disagree": 0}, "on_each_pair's_order": {"agree": 3, "disagree": 0}, "mean_difference": -0.0367, "mean_absolute_difference_as_percent_of_the_mean_size": 0.7, "mean_absolute_difference_in_changes_between_members_as_percent_of_their_mean_size": 7.0}, "CCSD(T) against ωB97M-V": {"on_each_member's_sign": {"agree": 2, "disagree": 0}, "on_each_pair's_order": {"agree": 1, "disagree": 0}, "mean_difference": 0.06, "mean_absolute_difference_as_percent_of_the_mean_size": 0.9, "mean_absolute_difference_in_changes_between_members_as_percent_of_their_mean_size": 11.6}}}, {"quantity": "the adiabatic ionisation energy, in eV", "methods_and_checks": ["Single points in PySCF, in a triple-zeta basis with diffuse functions (quadruple zeta for CCSD(T)), on ωB97X-D3(BJ) structures, with a shared spin–orbit shift and, unless the value is vertical, zero-point energy. A member may never have been made. Each ion has the lowest form that any start reached. Other isomers weren't searched for, and may lie lower. The check that follows covers only the members that are marked as within it. On 23 measured adiabatic ionisation energies of transition metals' compounds (small oxides, carbonyls, Cp compounds and three monofluorides), ωB97M-V is off by a mean of 0.22 eV (2.9%), which passes the limit of 5% that was set beforehand, as do its trends."], "members": [{"member": "MoBr", "note": "The spin–orbit shift, which is only rough for a transition metal's ions, is 0.10 eV for this value.", "ωB97M-V": 7.95, "PBE0-D3(BJ)": 8.08, "r²SCAN-D4": 8.23, "B2GP-PLYP-D3(BJ)": 7.98, "CCSD(T)": 8.1}, {"member": "MoCpBr", "ωB97M-V": 6.6, "PBE0-D3(BJ)": 6.46, "r²SCAN-D4": 6.42, "B2GP-PLYP-D3(BJ)": 6.54, "CCSD(T)": 6.58}, {"member": "MoCp2Br", "note": "The methods disagree on the spin of MoCp2Br⁺: the triplet is lower in PBE0-D3(BJ) and r²SCAN-D4, by up to 0.04 eV. The relaxed MoCp2Br⁺ is taken as the singlet in every method.", "ωB97M-V": 6.32, "PBE0-D3(BJ)": 6.27, "r²SCAN-D4": 6.24, "B2GP-PLYP-D3(BJ)": 6.08}], "agreement": {"margin": 0.05, "all methods": {"on_each_member's_sign": {"agree": 3, "disagree": 0}, "on_each_pair's_order": {"agree": 3, "disagree": 0}}, "PBE0-D3(BJ) against ωB97M-V": {"on_each_member's_sign": {"agree": 3, "disagree": 0}, "on_each_pair's_order": {"agree": 3, "disagree": 0}, "mean_difference": -0.02, "mean_absolute_difference_as_percent_of_the_mean_size": 1.5, "mean_absolute_difference_in_changes_between_members_as_percent_of_their_mean_size": 16.6}, "r²SCAN-D4 against ωB97M-V": {"on_each_member's_sign": {"agree": 3, "disagree": 0}, "on_each_pair's_order": {"agree": 3, "disagree": 0}, "mean_difference": 0.00667, "mean_absolute_difference_as_percent_of_the_mean_size": 2.6, "mean_absolute_difference_in_changes_between_members_as_percent_of_their_mean_size": 28.2}, "B2GP-PLYP-D3(BJ) against ωB97M-V": {"on_each_member's_sign": {"agree": 3, "disagree": 0}, "on_each_pair's_order": {"agree": 3, "disagree": 0}, "mean_difference": -0.09, "mean_absolute_difference_as_percent_of_the_mean_size": 1.6, "mean_absolute_difference_in_changes_between_members_as_percent_of_their_mean_size": 16.6}, "CCSD(T) against ωB97M-V": {"on_each_member's_sign": {"agree": 2, "disagree": 0}, "on_each_pair's_order": {"agree": 1, "disagree": 0}, "mean_difference": 0.065, "mean_absolute_difference_as_percent_of_the_mean_size": 1.2, "mean_absolute_difference_in_changes_between_members_as_percent_of_their_mean_size": 12.6}}}, {"quantity": "the adiabatic electron affinity, in eV", "methods_and_checks": ["Single points in PySCF, in a triple-zeta basis with diffuse functions (quadruple zeta for CCSD(T)), on ωB97X-D3(BJ) structures, with a shared spin–orbit shift and, unless the value is vertical, zero-point energy. A member may never have been made. Each ion has the lowest form that any start reached. Other isomers weren't searched for, and may lie lower. The check that follows covers only the members that are marked as within it. On 36 measured adiabatic electron affinities of transition metals' compounds (mostly oxides and carbonyls, with only two halides), ωB97M-V is off by a mean of 0.20 eV (9.8%), which passes the limit of 12% that was set beforehand, as do its trends."], "members": [{"member": "MoBr", "ωB97M-V": 1.24, "PBE0-D3(BJ)": 1.26, "r²SCAN-D4": 1.31, "B2GP-PLYP-D3(BJ)": 1.2, "CCSD(T)": 1.36}, {"member": "MoCpBr", "ωB97M-V": 1.0, "PBE0-D3(BJ)": 0.81, "r²SCAN-D4": 0.81, "B2GP-PLYP-D3(BJ)": 1.06, "CCSD(T)": 1.09}, {"member": "MoCp2Br", "ωB97M-V": 1.12, "PBE0-D3(BJ)": 1.11, "r²SCAN-D4": 1.12, "B2GP-PLYP-D3(BJ)": 1.27}], "agreement": {"margin": 0.05, "all methods": {"on_each_member's_sign": {"agree": 3, "disagree": 0}, "on_each_pair's_order": {"agree": 2, "disagree": 1}}, "PBE0-D3(BJ) against ωB97M-V": {"on_each_member's_sign": {"agree": 3, "disagree": 0}, "on_each_pair's_order": {"agree": 3, "disagree": 0}, "mean_difference": -0.06, "mean_absolute_difference_as_percent_of_the_mean_size": 6.5, "mean_absolute_difference_in_changes_between_members_as_percent_of_their_mean_size": 87.5}, "r²SCAN-D4 against ωB97M-V": {"on_each_member's_sign": {"agree": 3, "disagree": 0}, "on_each_pair's_order": {"agree": 3, "disagree": 0}, "mean_difference": -0.04, "mean_absolute_difference_as_percent_of_the_mean_size": 7.7, "mean_absolute_difference_in_changes_between_members_as_percent_of_their_mean_size": 108.3}, "B2GP-PLYP-D3(BJ) against ωB97M-V": {"on_each_member's_sign": {"agree": 3, "disagree": 0}, "on_each_pair's_order": {"agree": 2, "disagree": 1}, "mean_difference": 0.0567, "mean_absolute_difference_as_percent_of_the_mean_size": 7.4, "mean_absolute_difference_in_changes_between_members_as_percent_of_their_mean_size": 79.2}, "CCSD(T) against ωB97M-V": {"on_each_member's_sign": {"agree": 2, "disagree": 0}, "on_each_pair's_order": {"agree": 1, "disagree": 0}, "mean_difference": 0.105, "mean_absolute_difference_as_percent_of_the_mean_size": 9.4, "mean_absolute_difference_in_changes_between_members_as_percent_of_their_mean_size": 12.5}}}, {"quantity": "the peak of the total cross section for ionisation by electrons, in Å²", "methods_and_checks": ["The binary-encounter-Bethe (BEB) model, on PySCF's Hartree–Fock orbitals with its threshold moved to DFT's ionisation energy, or on G₀W₀'s levels from ωB97X-D3(BJ). Both have core potentials beyond Ne. On 1 measured peak cross section of a transition metal's compound, BEB on Hartree–Fock's levels is off by 0.30 Å² (2.0%), but that is too few to judge."], "members": [{"member": "MoBr", "BEB on Hartree–Fock's levels": 10.3, "BEB on G₀W₀'s levels": 11.7}, {"member": "MoCpBr", "BEB on Hartree–Fock's levels": 19.7, "BEB on G₀W₀'s levels": 22.9}, {"member": "MoCp2Br", "BEB on Hartree–Fock's levels": 30.7, "BEB on G₀W₀'s levels": 36.0}], "agreement": {"BEB on G₀W₀'s levels against BEB on Hartree–Fock's levels": {"on_each_member's_sign": {"agree": 3, "disagree": 0}, "on_each_pair's_order": {"agree": 3, "disagree": 0}, "mean_difference": 3.3, "mean_absolute_difference_as_percent_of_the_mean_size": 16.3, "mean_absolute_difference_in_changes_between_members_as_percent_of_their_mean_size": 19.1}}}, {"quantity": "the mean static electronic polarisability, in Å³", "methods_and_checks": ["ωB97M-V without its VV10 term, in PySCF, with all electrons in x2c-TZVPPall and diffuse functions. The polarisability is the electronic part alone, from the dipole in small static fields. The check that follows covers only the members that are marked as within it. On 16 measured polarisabilities (of hydrides, halides, three metallocenes and OsO4), ωB97M-V is off by a mean of 0.31 Å³ (3.6%), which passes the limit of 6% that was set beforehand, as do its trends."], "members": [{"member": "MoBr", "ωB97M-V": 11.2}, {"member": "MoCpBr", "ωB97M-V": 16.5}, {"member": "MoCp2Br", "ωB97M-V": 23.6}]}]}